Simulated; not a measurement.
{"series": "on Si(100)-(2×1), with one NH₂ and one H on each dimer, and every NH₂ on the same side of the row: AlL₃ binds at N–H and loses L as HL", "what_changes": "the ligand L", "about": "These values are gathered from the members' own records, and the series may have further members that aren't given here. A pair of members is compared in the methods that have both. The methods disagree on it if two put it in opposite orders, each by more than any stated margin, and it's otherwise too close to tell if one is within that margin. Signs are counted likewise. A percentage is null where the mean size is within the margin. Agreement between methods doesn't show that they're right.", "quantities": [{"quantity": "the barrier from the lowest earlier minimum on the surface to the saddle, in eV", "methods_and_checks": ["Plane-wave PAW DFT on slabs in VASP 6.6.1, with no zero-point terms. A learned potential proposed the structures, r²SCAN+rVV10 converged them, and any other method is a single point on those. This sort of step missed our check against measurements. Against 4 measured apparent activation energies, of silanes with silica's OH and of water with Al–CH₃, with zero-point terms added, r²SCAN+rVV10 was off by 0.27 eV on average (31% of their mean size), and too low in 2. On the same structures the error was 0.26 eV (30%) in HSE06-D3(BJ), 0.28 eV (33%) in rev-vdW-DF2, 0.48 eV (56%) in RPBE. Of 5 differences over 0.3 eV between those cases, r²SCAN+rVV10 had the right sign in 3, and was off by 0.45 eV (55%) on average. One reference was measured in supercritical CO₂, and one is our slope through two measured rates. No barrier of a metal precursor, or on a nitride, was checked. As a rough test of energies, one molecule's ligand exchanges in r²SCAN+rVV10 released this share of a whole cycle's measured heat, which includes the film's condensation: 72% for Al₂O₃. These checks, and any counts of repeated searches, are from calculations in our DFT code, another code. On our DFT code's structures for 81 cases, VASP's barriers and energies differed from that code's by a mean 0.016 eV in r²SCAN+rVV10 (1.4% of their mean size), by 0.009 eV or less in HSE06-D3(BJ) and RPBE (under 1%), and by 0.031 eV in rev-vdW-DF2 (3%). In the 38 quickest of 64 cases that were repeated whole, r²SCAN+rVV10's values differed by a median 0.013 eV (1%). But three of those searches ended with another path or site, and had values up to fourfold, or 1.5 eV, apart. RPBE has no dispersion term, so can put a state that dispersion binds, as it does a large adsorbed molecule, far too high. The methods' agreement is therefore also counted without it. A value “on a cluster” is a hybrid's on the slab, corrected to the named method on a cluster that is cut from it, and so isn't independent of that hybrid's."], "members": [{"member": "Cl (monomer)", "note": "Its own record lists a doubt. Its saddle is very loose, or another motion's.", "r²SCAN+rVV10": 0.96, "CCSD(T) on a cluster": 0.93, "HSE06-D3(BJ)": 0.94, "rev-vdW-DF2": 0.9, "RPBE": 1.07, "ωB97M-V on a cluster": 0.91}, {"member": "Me (monomer)", "r²SCAN+rVV10": 1.06, "CCSD(T) on a cluster": 1.3, "HSE06-D3(BJ)": 1.13, "rev-vdW-DF2": 1.02, "RPBE": 0.95, "ωB97M-V on a cluster": 1.27}], "agreement": {"margin": 0.03, "all methods but CCSD(T) on a cluster and RPBE and ωB97M-V on a cluster": {"on_each_member's_sign": {"agree": 2, "disagree": 0}, "on_each_pair's_order": {"agree": 1, "disagree": 0}}, "all methods": {"on_each_member's_sign": {"agree": 2, "disagree": 0}, "on_each_pair's_order": {"agree": 0, "disagree": 1}}, "HSE06-D3(BJ) against r²SCAN+rVV10": {"on_each_member's_sign": {"agree": 2, "disagree": 0}, "on_each_pair's_order": {"agree": 1, "disagree": 0}, "mean_difference": 0.025, "mean_absolute_difference_as_percent_of_the_mean_size": 4.5, "mean_absolute_difference_in_changes_between_members_as_percent_of_their_mean_size": 90.0}, "rev-vdW-DF2 against r²SCAN+rVV10": {"on_each_member's_sign": {"agree": 2, "disagree": 0}, "on_each_pair's_order": {"agree": 1, "disagree": 0}, "mean_difference": -0.05, "mean_absolute_difference_as_percent_of_the_mean_size": 5.0, "mean_absolute_difference_in_changes_between_members_as_percent_of_their_mean_size": 20.0}, "CCSD(T) on a cluster against r²SCAN+rVV10": {"on_each_member's_sign": {"agree": 2, "disagree": 0}, "on_each_pair's_order": {"agree": 1, "disagree": 0}, "mean_difference": 0.105, "mean_absolute_difference_as_percent_of_the_mean_size": 13.4, "mean_absolute_difference_in_changes_between_members_as_percent_of_their_mean_size": 270.0}, "RPBE against r²SCAN+rVV10": {"on_each_member's_sign": {"agree": 2, "disagree": 0}, "on_each_pair's_order": {"agree": 0, "disagree": 1}, "mean_difference": 0.0, "mean_absolute_difference_as_percent_of_the_mean_size": 10.9, "mean_absolute_difference_in_changes_between_members_as_percent_of_their_mean_size": 220.0}, "ωB97M-V on a cluster against r²SCAN+rVV10": {"on_each_member's_sign": {"agree": 2, "disagree": 0}, "on_each_pair's_order": {"agree": 1, "disagree": 0}, "mean_difference": 0.08, "mean_absolute_difference_as_percent_of_the_mean_size": 12.9, "mean_absolute_difference_in_changes_between_members_as_percent_of_their_mean_size": 260.0}}}, {"quantity": "the largest rise on the whole way from the reactants to the products, any desorption included, in eV", "methods_and_checks": ["Plane-wave PAW DFT on slabs in VASP 6.6.1, with no zero-point terms. A learned potential proposed the structures, r²SCAN+rVV10 converged them, and any other method is a single point on those. This sort of step missed our check against measurements. Against 4 measured apparent activation energies, of silanes with silica's OH and of water with Al–CH₃, with zero-point terms added, r²SCAN+rVV10 was off by 0.27 eV on average (31% of their mean size), and too low in 2. On the same structures the error was 0.26 eV (30%) in HSE06-D3(BJ), 0.28 eV (33%) in rev-vdW-DF2, 0.48 eV (56%) in RPBE. Of 5 differences over 0.3 eV between those cases, r²SCAN+rVV10 had the right sign in 3, and was off by 0.45 eV (55%) on average. One reference was measured in supercritical CO₂, and one is our slope through two measured rates. No barrier of a metal precursor, or on a nitride, was checked. As a rough test of energies, one molecule's ligand exchanges in r²SCAN+rVV10 released this share of a whole cycle's measured heat, which includes the film's condensation: 72% for Al₂O₃. These checks, and any counts of repeated searches, are from calculations in our DFT code, another code. On our DFT code's structures for 81 cases, VASP's barriers and energies differed from that code's by a mean 0.016 eV in r²SCAN+rVV10 (1.4% of their mean size), by 0.009 eV or less in HSE06-D3(BJ) and RPBE (under 1%), and by 0.031 eV in rev-vdW-DF2 (3%). In the 38 quickest of 64 cases that were repeated whole, r²SCAN+rVV10's values differed by a median 0.013 eV (1%). But three of those searches ended with another path or site, and had values up to fourfold, or 1.5 eV, apart. RPBE has no dispersion term, so can put a state that dispersion binds, as it does a large adsorbed molecule, far too high. The methods' agreement is therefore also counted without it. A value “on a cluster” is a hybrid's on the slab, corrected to the named method on a cluster that is cut from it, and so isn't independent of that hybrid's."], "members": [{"member": "Cl (monomer)", "note": "Its own record lists a doubt.", "r²SCAN+rVV10": 1.33, "CCSD(T) on a cluster": 1.24, "HSE06-D3(BJ)": 1.32, "rev-vdW-DF2": 1.25, "RPBE": 1.07, "ωB97M-V on a cluster": 1.26}, {"member": "Me (monomer)", "r²SCAN+rVV10": 1.06, "CCSD(T) on a cluster": 1.3, "HSE06-D3(BJ)": 1.13, "rev-vdW-DF2": 1.02, "RPBE": 0.95, "ωB97M-V on a cluster": 1.27}], "agreement": {"margin": 0.03, "all methods but CCSD(T) on a cluster and RPBE and ωB97M-V on a cluster": {"on_each_member's_sign": {"agree": 2, "disagree": 0}, "on_each_pair's_order": {"agree": 1, "disagree": 0}}, "all methods": {"on_each_member's_sign": {"agree": 2, "disagree": 0}, "on_each_pair's_order": {"agree": 0, "disagree": 1}}, "HSE06-D3(BJ) against r²SCAN+rVV10": {"on_each_member's_sign": {"agree": 2, "disagree": 0}, "on_each_pair's_order": {"agree": 1, "disagree": 0}, "mean_difference": 0.03, "mean_absolute_difference_as_percent_of_the_mean_size": 3.3, "mean_absolute_difference_in_changes_between_members_as_percent_of_their_mean_size": 29.6}, "rev-vdW-DF2 against r²SCAN+rVV10": {"on_each_member's_sign": {"agree": 2, "disagree": 0}, "on_each_pair's_order": {"agree": 1, "disagree": 0}, "mean_difference": -0.06, "mean_absolute_difference_as_percent_of_the_mean_size": 5.0, "mean_absolute_difference_in_changes_between_members_as_percent_of_their_mean_size": 14.8}, "CCSD(T) on a cluster against r²SCAN+rVV10": {"on_each_member's_sign": {"agree": 2, "disagree": 0}, "on_each_pair's_order": {"agree": 0, "disagree": 1}, "mean_difference": 0.075, "mean_absolute_difference_as_percent_of_the_mean_size": 13.8, "mean_absolute_difference_in_changes_between_members_as_percent_of_their_mean_size": 122.2}, "RPBE against r²SCAN+rVV10": {"on_each_member's_sign": {"agree": 2, "disagree": 0}, "on_each_pair's_order": {"agree": 1, "disagree": 0}, "mean_difference": -0.185, "mean_absolute_difference_as_percent_of_the_mean_size": 15.5, "mean_absolute_difference_in_changes_between_members_as_percent_of_their_mean_size": 55.6}, "ωB97M-V on a cluster against r²SCAN+rVV10": {"on_each_member's_sign": {"agree": 2, "disagree": 0}, "on_each_pair's_order": {"agree": 0, "disagree": 0, "too_close_to_tell": 1}, "mean_difference": 0.07, "mean_absolute_difference_as_percent_of_the_mean_size": 11.7, "mean_absolute_difference_in_changes_between_members_as_percent_of_their_mean_size": 103.7}}}, {"quantity": "the saddle's energy from the gas, in eV", "methods_and_checks": ["Plane-wave PAW DFT on slabs in VASP 6.6.1, with no zero-point terms. A learned potential proposed the structures, r²SCAN+rVV10 converged them, and any other method is a single point on those. This sort of step missed our check against measurements. Against 4 measured apparent activation energies, of silanes with silica's OH and of water with Al–CH₃, with zero-point terms added, r²SCAN+rVV10 was off by 0.27 eV on average (31% of their mean size), and too low in 2. On the same structures the error was 0.26 eV (30%) in HSE06-D3(BJ), 0.28 eV (33%) in rev-vdW-DF2, 0.48 eV (56%) in RPBE. Of 5 differences over 0.3 eV between those cases, r²SCAN+rVV10 had the right sign in 3, and was off by 0.45 eV (55%) on average. One reference was measured in supercritical CO₂, and one is our slope through two measured rates. No barrier of a metal precursor, or on a nitride, was checked. As a rough test of energies, one molecule's ligand exchanges in r²SCAN+rVV10 released this share of a whole cycle's measured heat, which includes the film's condensation: 72% for Al₂O₃. These checks, and any counts of repeated searches, are from calculations in our DFT code, another code. On our DFT code's structures for 81 cases, VASP's barriers and energies differed from that code's by a mean 0.016 eV in r²SCAN+rVV10 (1.4% of their mean size), by 0.009 eV or less in HSE06-D3(BJ) and RPBE (under 1%), and by 0.031 eV in rev-vdW-DF2 (3%). In the 38 quickest of 64 cases that were repeated whole, r²SCAN+rVV10's values differed by a median 0.013 eV (1%). But three of those searches ended with another path or site, and had values up to fourfold, or 1.5 eV, apart. RPBE has no dispersion term, so can put a state that dispersion binds, as it does a large adsorbed molecule, far too high. The methods' agreement is therefore also counted without it. A value “on a cluster” is a hybrid's on the slab, corrected to the named method on a cluster that is cut from it, and so isn't independent of that hybrid's."], "members": [{"member": "Cl (monomer)", "note": "Its own record lists a doubt. Its saddle is very loose, or another motion's.", "r²SCAN+rVV10": -1.16, "CCSD(T) on a cluster": -1.21, "HSE06-D3(BJ)": -1.27, "rev-vdW-DF2": -1.1, "RPBE": -0.04, "ωB97M-V on a cluster": -1.24}, {"member": "Me (monomer)", "r²SCAN+rVV10": -0.33, "CCSD(T) on a cluster": -0.13, "HSE06-D3(BJ)": -0.28, "rev-vdW-DF2": -0.25, "RPBE": 0.65, "ωB97M-V on a cluster": -0.12}], "agreement": {"margin": 0.03, "all methods but CCSD(T) on a cluster and RPBE and ωB97M-V on a cluster": {"on_each_member's_sign": {"agree": 2, "disagree": 0}, "on_each_pair's_order": {"agree": 1, "disagree": 0}}, "all methods": {"on_each_member's_sign": {"agree": 1, "disagree": 1}, "on_each_pair's_order": {"agree": 1, "disagree": 0}}, "HSE06-D3(BJ) against r²SCAN+rVV10": {"on_each_member's_sign": {"agree": 2, "disagree": 0}, "on_each_pair's_order": {"agree": 1, "disagree": 0}, "mean_difference": -0.03, "mean_absolute_difference_as_percent_of_the_mean_size": 10.7, "mean_absolute_difference_in_changes_between_members_as_percent_of_their_mean_size": 19.3}, "rev-vdW-DF2 against r²SCAN+rVV10": {"on_each_member's_sign": {"agree": 2, "disagree": 0}, "on_each_pair's_order": {"agree": 1, "disagree": 0}, "mean_difference": 0.07, "mean_absolute_difference_as_percent_of_the_mean_size": 9.4, "mean_absolute_difference_in_changes_between_members_as_percent_of_their_mean_size": 2.4}, "CCSD(T) on a cluster against r²SCAN+rVV10": {"on_each_member's_sign": {"agree": 2, "disagree": 0}, "on_each_pair's_order": {"agree": 1, "disagree": 0}, "mean_difference": 0.075, "mean_absolute_difference_as_percent_of_the_mean_size": 16.8, "mean_absolute_difference_in_changes_between_members_as_percent_of_their_mean_size": 30.1}, "RPBE against r²SCAN+rVV10": {"on_each_member's_sign": {"agree": 1, "disagree": 1}, "on_each_pair's_order": {"agree": 1, "disagree": 0}, "mean_difference": 1.05, "mean_absolute_difference_as_percent_of_the_mean_size": 140.9, "mean_absolute_difference_in_changes_between_members_as_percent_of_their_mean_size": 16.9}, "ωB97M-V on a cluster against r²SCAN+rVV10": {"on_each_member's_sign": {"agree": 2, "disagree": 0}, "on_each_pair's_order": {"agree": 1, "disagree": 0}, "mean_difference": 0.065, "mean_absolute_difference_as_percent_of_the_mean_size": 19.5, "mean_absolute_difference_in_changes_between_members_as_percent_of_their_mean_size": 34.9}}}, {"quantity": "the adsorption energy, in eV", "methods_and_checks": ["Plane-wave PAW DFT on slabs in VASP 6.6.1, with no zero-point terms. A learned potential proposed the structures, r²SCAN+rVV10 converged them, and any other method is a single point on those. This sort of step missed our check against measurements. Against 4 measured apparent activation energies, of silanes with silica's OH and of water with Al–CH₃, with zero-point terms added, r²SCAN+rVV10 was off by 0.27 eV on average (31% of their mean size), and too low in 2. On the same structures the error was 0.26 eV (30%) in HSE06-D3(BJ), 0.28 eV (33%) in rev-vdW-DF2, 0.48 eV (56%) in RPBE. Of 5 differences over 0.3 eV between those cases, r²SCAN+rVV10 had the right sign in 3, and was off by 0.45 eV (55%) on average. One reference was measured in supercritical CO₂, and one is our slope through two measured rates. No barrier of a metal precursor, or on a nitride, was checked. As a rough test of energies, one molecule's ligand exchanges in r²SCAN+rVV10 released this share of a whole cycle's measured heat, which includes the film's condensation: 72% for Al₂O₃. These checks, and any counts of repeated searches, are from calculations in our DFT code, another code. On our DFT code's structures for 81 cases, VASP's barriers and energies differed from that code's by a mean 0.016 eV in r²SCAN+rVV10 (1.4% of their mean size), by 0.009 eV or less in HSE06-D3(BJ) and RPBE (under 1%), and by 0.031 eV in rev-vdW-DF2 (3%). In the 38 quickest of 64 cases that were repeated whole, r²SCAN+rVV10's values differed by a median 0.013 eV (1%). But three of those searches ended with another path or site, and had values up to fourfold, or 1.5 eV, apart. RPBE has no dispersion term, so can put a state that dispersion binds, as it does a large adsorbed molecule, far too high. The methods' agreement is therefore also counted without it. A value “on a cluster” is a hybrid's on the slab, corrected to the named method on a cluster that is cut from it, and so isn't independent of that hybrid's."], "members": [{"member": "Cl (monomer)", "note": "Its own record lists a doubt.", "r²SCAN+rVV10": -2.12, "CCSD(T) on a cluster": -2.14, "HSE06-D3(BJ)": -2.21, "rev-vdW-DF2": -2.0, "RPBE": -1.1, "ωB97M-V on a cluster": -2.15}, {"member": "Me (monomer)", "r²SCAN+rVV10": -1.39, "CCSD(T) on a cluster": -1.43, "HSE06-D3(BJ)": -1.42, "rev-vdW-DF2": -1.28, "RPBE": -0.3, "ωB97M-V on a cluster": -1.39}], "agreement": {"margin": 0.03, "all methods but CCSD(T) on a cluster and RPBE and ωB97M-V on a cluster": {"on_each_member's_sign": {"agree": 2, "disagree": 0}, "on_each_pair's_order": {"agree": 1, "disagree": 0}}, "all methods": {"on_each_member's_sign": {"agree": 2, "disagree": 0}, "on_each_pair's_order": {"agree": 1, "disagree": 0}}, "HSE06-D3(BJ) against r²SCAN+rVV10": {"on_each_member's_sign": {"agree": 2, "disagree": 0}, "on_each_pair's_order": {"agree": 1, "disagree": 0}, "mean_difference": -0.06, "mean_absolute_difference_as_percent_of_the_mean_size": 3.4, "mean_absolute_difference_in_changes_between_members_as_percent_of_their_mean_size": 8.2}, "rev-vdW-DF2 against r²SCAN+rVV10": {"on_each_member's_sign": {"agree": 2, "disagree": 0}, "on_each_pair's_order": {"agree": 1, "disagree": 0}, "mean_difference": 0.115, "mean_absolute_difference_as_percent_of_the_mean_size": 6.6, "mean_absolute_difference_in_changes_between_members_as_percent_of_their_mean_size": 1.4}, "CCSD(T) on a cluster against r²SCAN+rVV10": {"on_each_member's_sign": {"agree": 2, "disagree": 0}, "on_each_pair's_order": {"agree": 1, "disagree": 0}, "mean_difference": -0.03, "mean_absolute_difference_as_percent_of_the_mean_size": 1.7, "mean_absolute_difference_in_changes_between_members_as_percent_of_their_mean_size": 2.7}, "RPBE against r²SCAN+rVV10": {"on_each_member's_sign": {"agree": 2, "disagree": 0}, "on_each_pair's_order": {"agree": 1, "disagree": 0}, "mean_difference": 1.05, "mean_absolute_difference_as_percent_of_the_mean_size": 60.1, "mean_absolute_difference_in_changes_between_members_as_percent_of_their_mean_size": 9.6}, "ωB97M-V on a cluster against r²SCAN+rVV10": {"on_each_member's_sign": {"agree": 2, "disagree": 0}, "on_each_pair's_order": {"agree": 1, "disagree": 0}, "mean_difference": -0.015, "mean_absolute_difference_as_percent_of_the_mean_size": 0.9, "mean_absolute_difference_in_changes_between_members_as_percent_of_their_mean_size": 4.1}}}, {"quantity": "the reaction energy, in eV", "methods_and_checks": ["Plane-wave PAW DFT on slabs in VASP 6.6.1, with no zero-point terms. A learned potential proposed the structures, r²SCAN+rVV10 converged them, and any other method is a single point on those. This sort of step missed our check against measurements. Against 4 measured apparent activation energies, of silanes with silica's OH and of water with Al–CH₃, with zero-point terms added, r²SCAN+rVV10 was off by 0.27 eV on average (31% of their mean size), and too low in 2. On the same structures the error was 0.26 eV (30%) in HSE06-D3(BJ), 0.28 eV (33%) in rev-vdW-DF2, 0.48 eV (56%) in RPBE. Of 5 differences over 0.3 eV between those cases, r²SCAN+rVV10 had the right sign in 3, and was off by 0.45 eV (55%) on average. One reference was measured in supercritical CO₂, and one is our slope through two measured rates. No barrier of a metal precursor, or on a nitride, was checked. As a rough test of energies, one molecule's ligand exchanges in r²SCAN+rVV10 released this share of a whole cycle's measured heat, which includes the film's condensation: 72% for Al₂O₃. These checks, and any counts of repeated searches, are from calculations in our DFT code, another code. On our DFT code's structures for 81 cases, VASP's barriers and energies differed from that code's by a mean 0.016 eV in r²SCAN+rVV10 (1.4% of their mean size), by 0.009 eV or less in HSE06-D3(BJ) and RPBE (under 1%), and by 0.031 eV in rev-vdW-DF2 (3%). In the 38 quickest of 64 cases that were repeated whole, r²SCAN+rVV10's values differed by a median 0.013 eV (1%). But three of those searches ended with another path or site, and had values up to fourfold, or 1.5 eV, apart. RPBE has no dispersion term, so can put a state that dispersion binds, as it does a large adsorbed molecule, far too high. The methods' agreement is therefore also counted without it. A value “on a cluster” is a hybrid's on the slab, corrected to the named method on a cluster that is cut from it, and so isn't independent of that hybrid's."], "members": [{"member": "Cl (monomer)", "note": "Its own record lists a doubt.", "r²SCAN+rVV10": -0.84, "HSE06-D3(BJ)": -0.94, "rev-vdW-DF2": -0.79, "RPBE": -0.25}, {"member": "Me (monomer)", "r²SCAN+rVV10": -2.15, "HSE06-D3(BJ)": -2.12, "rev-vdW-DF2": -2.03, "RPBE": -1.48}], "agreement": {"margin": 0.03, "all methods but RPBE": {"on_each_member's_sign": {"agree": 2, "disagree": 0}, "on_each_pair's_order": {"agree": 1, "disagree": 0}}, "all methods": {"on_each_member's_sign": {"agree": 2, "disagree": 0}, "on_each_pair's_order": {"agree": 1, "disagree": 0}}, "HSE06-D3(BJ) against r²SCAN+rVV10": {"on_each_member's_sign": {"agree": 2, "disagree": 0}, "on_each_pair's_order": {"agree": 1, "disagree": 0}, "mean_difference": -0.035, "mean_absolute_difference_as_percent_of_the_mean_size": 4.3, "mean_absolute_difference_in_changes_between_members_as_percent_of_their_mean_size": 9.9}, "rev-vdW-DF2 against r²SCAN+rVV10": {"on_each_member's_sign": {"agree": 2, "disagree": 0}, "on_each_pair's_order": {"agree": 1, "disagree": 0}, "mean_difference": 0.085, "mean_absolute_difference_as_percent_of_the_mean_size": 5.7, "mean_absolute_difference_in_changes_between_members_as_percent_of_their_mean_size": 5.3}, "RPBE against r²SCAN+rVV10": {"on_each_member's_sign": {"agree": 2, "disagree": 0}, "on_each_pair's_order": {"agree": 1, "disagree": 0}, "mean_difference": 0.63, "mean_absolute_difference_as_percent_of_the_mean_size": 42.1, "mean_absolute_difference_in_changes_between_members_as_percent_of_their_mean_size": 6.1}}}]}